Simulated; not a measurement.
{"series": "Guests making the same hops into vacancies of amorphous Mo₃₆Si₁₈N₄₆: hop 1, between sites of Mo", "what_changes": "the guest", "about": "These values are gathered from the members' own records, and the series may have further members that aren't given here. A pair of members is compared in the methods that have both. The methods disagree on it if two put it in opposite orders, each by more than any stated margin, and it's otherwise too close to tell if one is within that margin. Signs are counted likewise. A percentage is null where the mean size is within the margin. Agreement between methods doesn't show that they're right.", "quantities": [{"quantity": "the energy of putting the guest on that site, against both elements, in eV", "methods_and_checks": ["Plane-wave PAW DFT, on paths that a learned potential proposed, in cells of 100 to 120 atoms that learned potentials quenched. The other methods are single points on them, and PBEsol's and RPBE's are scaled to their own volumes. This sort of host hasn't been checked. In metallic glasses, changes between guests in the main method's mean activation over the host's own atom missed those in measured activation energies of diffusion by 105% of their size. Sites differ, and one guest's barriers in one host scatter by a median 60% of their mean."], "members": [{"member": "Li"}, {"member": "Be"}, {"member": "B"}, {"member": "Na"}, {"member": "Mg"}, {"member": "Al"}, {"member": "Si"}, {"member": "P"}, {"member": "Ti"}, {"member": "V"}, {"member": "Cr"}, {"member": "Mn"}, {"member": "Fe"}, {"member": "Co"}, {"member": "Ni"}, {"member": "Cu"}, {"member": "Zn"}, {"member": "Ga"}, {"member": "Ge"}, {"member": "Y"}, {"member": "Zr"}, {"member": "Nb"}, {"member": "Ru"}, {"member": "Rh"}, {"member": "Pd"}, {"member": "Ag"}, {"member": "Sn"}, {"member": "Sb"}, {"member": "La"}, {"member": "Hf"}, {"member": "W"}, {"member": "Re"}, {"member": "Ir"}, {"member": "Pt"}, {"member": "Au"}, {"member": "Bi"}]}, {"quantity": "the guest's binding to the vacancy, positive where they attract, in eV", "methods_and_checks": ["Plane-wave PAW DFT, on paths that a learned potential proposed, in cells of 100 to 120 atoms that learned potentials quenched. The other methods are single points on them, and PBEsol's and RPBE's are scaled to their own volumes. This sort of host hasn't been checked. In metallic glasses, changes between guests in the main method's mean activation over the host's own atom missed those in measured activation energies of diffusion by 105% of their size. Sites differ, and one guest's barriers in one host scatter by a median 60% of their mean."], "members": [{"member": "Li"}, {"member": "Be"}, {"member": "B"}, {"member": "Na"}, {"member": "Mg"}, {"member": "Al"}, {"member": "Si"}, {"member": "P"}, {"member": "Ti"}, {"member": "V"}, {"member": "Cr"}, {"member": "Mn"}, {"member": "Fe"}, {"member": "Co"}, {"member": "Ni"}, {"member": "Cu"}, {"member": "Zn"}, {"member": "Ga"}, {"member": "Ge"}, {"member": "Y"}, {"member": "Zr"}, {"member": "Nb"}, {"member": "Ru"}, {"member": "Rh"}, {"member": "Pd"}, {"member": "Ag"}, {"member": "Sn"}, {"member": "Sb"}, {"member": "La"}, {"member": "Hf"}, {"member": "W"}, {"member": "Re"}, {"member": "Ir"}, {"member": "Pt"}, {"member": "Au"}, {"member": "Bi"}]}, {"quantity": "the hop's barrier, in eV", "methods_and_checks": ["Plane-wave PAW DFT, on paths that a learned potential proposed, in cells of 100 to 120 atoms that learned potentials quenched. The other methods are single points on them, and PBEsol's and RPBE's are scaled to their own volumes. This sort of host hasn't been checked. In metallic glasses, changes between guests in the main method's mean activation over the host's own atom missed those in measured activation energies of diffusion by 105% of their size. Sites differ, and one guest's barriers in one host scatter by a median 60% of their mean."]}, {"quantity": "the energy of forming the vacancy beside the guest and making the hop, over that for the host's own atom, in eV", "methods_and_checks": ["Plane-wave PAW DFT, on paths that a learned potential proposed, in cells of 100 to 120 atoms that learned potentials quenched. The other methods are single points on them, and PBEsol's and RPBE's are scaled to their own volumes. This sort of host hasn't been checked. In metallic glasses, changes between guests in the main method's mean activation over the host's own atom missed those in measured activation energies of diffusion by 105% of their size. Sites differ, and one guest's barriers in one host scatter by a median 60% of their mean."], "members": [{"member": "Li"}, {"member": "Be"}, {"member": "B"}, {"member": "Na"}, {"member": "Mg"}, {"member": "Al"}, {"member": "Si"}, {"member": "P"}, {"member": "Ti"}, {"member": "V"}, {"member": "Cr"}, {"member": "Mn"}, {"member": "Fe"}, {"member": "Co"}, {"member": "Ni"}, {"member": "Cu"}, {"member": "Zn"}, {"member": "Ga"}, {"member": "Ge"}, {"member": "Y"}, {"member": "Zr"}, {"member": "Nb"}, {"member": "Ru"}, {"member": "Rh"}, {"member": "Pd"}, {"member": "Ag"}, {"member": "Sn"}, {"member": "Sb"}, {"member": "La"}, {"member": "Hf"}, {"member": "W"}, {"member": "Re"}, {"member": "Ir"}, {"member": "Pt"}, {"member": "Au"}, {"member": "Bi"}]}]}